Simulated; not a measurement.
{"formula": "RhPdBi6", "space_group": "C2/m", "property": "relaxed structure and formation energy", "method": {"name": "r²SCAN+rVV10", "program": "dft"}, "notes": ["A learned potential took the relaxation's first steps, and DFT finished it. No distortion of lower symmetry was looked for, except any that an order of spins or orbitals brings, so the crystal may be unstable against one.", "The hull is built from a list of measured and predicted phases of these elements, in the same method. Most of those were relaxed by a learned potential and then loosely by DFT, which in a few left the potential's cell as it was.", "In our tests the cohesive energies of 22 transition metals missed by 0.4 eV per atom on average, and a compound carries its elements' errors in proportion.", "Without spin–orbit coupling, which lowers free atoms of Tl, Pb, Bi and Po, the cohesive energy is too high.", "The states at the Fermi level are averaged over about 0.1 eV.", "A label such as Bi1 counts that element's sites, in the structure's order.", "The formation energy is relative to fcc Rh, fcc Pd (ferromagnetic in r²SCAN+rVV10, unlike the real metal; the moments lower that metal by about 10 meV per Pd atom) and rhombohedral Bi.", "Our list of phases has no other structure of this formula, so none was compared."], "structure": {"cell": {"a": 13.738, "b": 9.736, "c": 9.746, "beta": 134.82}, "sites": [["Rh", "4e", 0.25, 0.25, 0], ["Pd", "4f", 0.25, 0.25, 0.5], ["Bi", "4i", 0.1561, 0, 0.3149], ["Bi", "4i", 0.1681, 0, 0.0124], ["Bi", "8j", 0.0025, 0.3423, 0.8403], ["Bi", "8j", 0.1574, 0.1625, 0.6608]], "relaxed_in": "r²SCAN+rVV10", "before_relaxation": {"source": "a calculated one from the Alexandria database", "space_group": "C2/m", "cell": {"a": 13.918, "b": 9.855, "c": 9.867, "beta": 134.83}, "sites": [["Rh", "4e", 0.25, 0.25, 0], ["Pd", "4f", 0.25, 0.25, 0.5], ["Bi", "4i", 0.1549, 0, 0.314], ["Bi", "4i", 0.1684, 0, 0.0117], ["Bi", "8j", 0.0028, 0.3416, 0.8412], ["Bi", "8j", 0.1582, 0.1619, 0.6617]]}}, "values": {"formation_energy_eV_per_atom": -0.141, "energy_above_hull_meV_per_atom": 29, "cohesive_energy_eV_per_atom": 3.33, "band_gap_eV": 0.0, "states_at_fermi_level_per_eV_per_atom": 0.41, "unenhanced_sommerfeld_coefficient_mJ_per_K2_per_mol_of_atoms": 0.97, "density_g_per_cm3": 10.51, "volume_Å3_per_atom": 28.89, "magnetic_order": "none", "formation_energy_with_spin_orbit_eV_per_atom": -0.092, "band_gap_with_spin_orbit_eV": 0.0, "states_at_fermi_level_with_spin_orbit_per_eV_per_atom": 0.41, "dimensions_of_bonding": 3, "is_polar": false, "nearest_neighbours_Å": {"Rh–Bi": 2.71, "Pd–Bi": 2.75}, "neighbours": {"Rh": "6 Bi (4 at 2.71 and 2 at 2.72 Å) [octahedron, angles 85 to 95°]", "Pd": "6 Bi (2 at 2.75 and 4 at 2.76 Å) [octahedron, angles 84 to 96°]", "Bi1": "2 Pd at 2.75 Å (125° apart) and 2 Bi at 3.07 and 3.16 Å", "Bi2": "2 Rh at 2.72 Å (127° apart) and 2 Bi at 3.07 and 3.16 Å", "Bi3": "1 Rh at 2.71 Å, 1 Pd at 2.76 Å and 2 Bi at 3.07 and 3.16 Å", "Bi4": "1 Rh at 2.71 Å, 1 Pd at 2.76 Å and 2 Bi at 3.07 and 3.16 Å"}, "lowest_mixture_of_other_formulas": [{"formula": "PdBi2", "space_group": "Fm-3m", "share_of_atoms": 0.375, "formation_energy_eV_per_atom": -0.222, "structure_is_from": "Alexandria"}, {"formula": "RhBi2", "space_group": "P2_1/c", "share_of_atoms": 0.375, "formation_energy_eV_per_atom": -0.232, "structure_is_from": "the Materials Project"}, {"formula": "Bi", "share_of_atoms": 0.25}], "energy_above_that_mixture_meV_per_atom": 29}, "notes_on_the_results": {"notes": ["The values with spin–orbit coupling rest on a further run, with no atom moved. All the others leave it out. In our tests on four compounds of Pb, formation energies lay 0.12 eV per atom below measured enthalpies on average without the coupling, and 0.03 below with it. The coupling's change in the states at the Fermi level is only rough, above all near a band's edge, since its tetrahedra aren't corrected for the bands' curvature.", "The PdBi₂ in the mixture lies 8 meV per atom below a measured form, which is in space group C2/m (COD 9012855).", "No lower state came from starting with parallel or opposed spins."], "on_the_method": {"known_error": "On compounds with a large volume per atom in our tests, it missed measured formation enthalpies by 0.06 eV per atom and volumes by 1.7% on average. Its competing phases and elements may have used any of our builds. Put on one zero, their energies agreed within 0.13 meV per atom in nine of ten, but about one magnetic run in fifty ended in another state."}}, "run_times": {"relaxation_and_ground_state": ["The learned potential PET-MAD, first guess at the structure, which DFT may not use (16 atoms): 13 s on 4 vCPUs (AMD EPYC).", "r²SCAN+rVV10 single point, 12 runs: from 8 s (16 atoms, 72 k-points, spin-polarised, light settings) to 72 s (32 atoms, 50 k-points, spin-polarised, light settings) on 16 vCPUs, summing to 5.6 min.", "r²SCAN+rVV10 relaxation (16 atoms, 105 k-points, 5 steps): 19 s on 16 vCPUs (AMD EPYC).", "r²SCAN+rVV10 single point with band energies (16 atoms, 105 k-points, bands at 171 k-points): 79 s on 16 vCPUs (Intel Xeon).", "r²SCAN+rVV10 single point with density of states (16 atoms, 45 k-points, 360-point k-mesh for the density of states): 31 s on 16 vCPUs (Intel Xeon).", "r²SCAN+rVV10+SOC single point with density of states (16 atoms, 45 k-points, 360-point k-mesh for the density of states): 2.5 min on 16 vCPUs (Intel Xeon).", "Together these used 2.7 vCPU-hours."]}}